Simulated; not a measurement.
{"formula": "Cu3GeSe4", "space_group": "I-42m", "property": "plasma frequency and Fermi velocity", "method": {"name": "r²SCAN", "program": "The DFT code and BoltzTraP2 26.3.1", "known_error": "In our tests on 28 metals, its plasma frequencies missed the measured ones by 13% in the median and were mostly too high, most of all in the magnets Fe and FeSn, at 1.7 and 2.6 times the measured."}, "notes": ["BoltzTraP2 interpolated the bands from 114 irreducible k-points. The sums over the Fermi surface are at 300 K, without spin–orbit coupling. The plasma frequency is Drude's, unscreened. All electrons are taken to have one mean free path λ, which isn't calculated. Correlations that make electrons heavier are left out."], "values": {"plasma_frequency_eV": 2.99, "rms_fermi_velocity_1e5_m_per_s": 3.66, "resistivity_times_mean_free_path_1e-16_ohm_m2": 22.3, "lowest_plasma_frequency_eV": 2.94, "highest_plasma_frequency_eV": 3.01, "resistivity_times_mean_free_path_along_best_axis_1e-16_ohm_m2": 21.6, "resistivity_times_mean_free_path_along_worst_axis_1e-16_ohm_m2": 23.7}, "structure": {"cell": {"a": 5.511, "c": 11.101}, "sites": [["Cu", "2a", 0, 0, 0], ["Cu", "4d", 0, 0.5, 0.25], ["Ge", "2b", 0, 0, 0.5], ["Se", "8i", 0.2484, 0.2484, 0.1269]], "relaxed_in": "r²SCAN", "starting_structure": "a calculated one from the Open Quantum Materials Database"}, "ground_state": {"method": "r²SCAN", "program": "dft", "energy_above_hull_meV_per_atom": 0, "magnetic_order": "none"}, "notes_on_the_results": {"notes": ["The plasma frequency is 3.01 eV in the ab plane and 2.94 along c, with a root mean square of 2.99. On their own k-mesh, these sums have 0.54 states per eV and atom at the Fermi level.", "The resistivity times λ is 21.6 × 10⁻¹⁶ Ω m² in the ab plane and 23.7 along c, with a harmonic mean of 22.3."]}, "run_times": {"this_property": ["r²SCAN single point with band energies, 2 runs (8 atoms, 245 k-points): 25 s (bands at 50 k-points) and 35 s (bands at 114 k-points) on 4 vCPUs (AMD EPYC).", "r²SCAN single point with band energies (8 atoms, 245 k-points, bands at 320 k-points): 24 s on 16 vCPUs (AMD EPYC).", "BoltzTraP2, band interpolation and Boltzmann transport, 2 runs (8 atoms): 3 s (3 bands, 50 irreducible k-points) and 3 s (4 bands, 114 irreducible k-points) on 4 vCPUs (AMD EPYC).", "Together these used 11 vCPU-minutes."]}}